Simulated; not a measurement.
{"formula": "LiInTe2", "space_group": "I-42d", "property": "the band gap in LAK, TASK, mTASK or HLE17, semilocal stand-ins for a hybrid", "method": {"name": "a meta-GGA made for gaps, starting from the crystal as relaxed in r²SCAN+rVV10", "program": "VASP 6.6.1", "settings": {"functional": "TASK"}, "run_in": "TASK", "in_general": "Each meta-GGA is self-consistent on the ground state's structure and magnetic order, without spin–orbit coupling. Against measured gaps, our mean signed errors for s–p semiconductors and for insulators over 4.5 eV were: TASK +0.1 and −0.5 eV, mTASK +0.4 and +0.5, LAK −0.2 and −2.4, HLE17 −0.3 and −1.7, and r²SCAN −0.6 and −2.5. All were low for oxides with empty d shells, and TASK averaged −0.7 in oxides and fluorides. VASP gives the levels, and our own scripts find the band edges. Any check in GPAW calls Libxc through a wrapper of our own for LAK and HLE17, and makes some of its PAW files afresh."}, "structure": {"cell": {"a": 6.441, "c": 12.598}, "sites": [["Li", "4a", 0, 0, 0], ["In", "4b", 0, 0, 0.5], ["Te", "8d", 0.2422, 0.25, 0.125]], "relaxed_in": "r²SCAN+rVV10", "starting_structure": "a calculated one from the Materials Project"}, "values": {"band_gap_in_TASK_in_eV": 2.64, "excess_of_the_least_direct_gap_over_the_band_gap_in_TASK_in_eV": 0}, "notes_on_the_results": {"notes": ["Band gap in TASK, by VASP, on the structure that r²SCAN+rVV10 gave: 2.64 eV, direct, at Γ.", "Band gap in r²SCAN+rVV10 itself, by our DFT code in the ground state: 1.93 eV, direct, at Γ."]}, "run_times": {"this_calculation": ["VASP, TASK ground state and band-edge search (8 atoms, 32 k-points): 2.1 min on 16 vCPUs (AMD EPYC)."]}}